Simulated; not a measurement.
{"formula": "CrRhCl6", "space_group": "C2", "property": "effective masses", "method": {"name": "r²SCAN+U+rVV10 without spin–orbit coupling or phonons, as the bare bands' conductivity masses, averaged over each edge's carriers at 300 K", "program": "The DFT code and BoltzTraP2 26.3.1"}, "notes": ["The layers lie in the ab plane.", "A carrier's mass is the harmonic mean over directions.", "The distance to the next band is the least at one k-point, among the states within 0.1 eV of the edge.", "A density-of-states mass is that of one band with both spins which would hold as many carriers.", "The moments are held in their order, which a real crystal may have lost at 300 K. Another order, even of nearly the same energy, can halve or double a heavy mass.", "These masses can depend strongly on the U, and with the same U two codes differed by a quarter in one of our tests. Real carriers in such a crystal may hop as small polarons, which are left out.", "Coordinates of k are in the reciprocal axes of the conventional cell.", "The remaining notes are on the crystal's structure and ground state.", "In our tests on five chlorides and bromides, the gap in r²SCAN with a U was up to 1.5 eV too narrow.", "r²SCAN+U+rVV10 can choose the wrong magnetic order, or give one to a crystal that really has none."], "caution": "Some of these results are doubtful; see the notes after them.", "structure": {"cell": {"a": 5.947, "b": 10.295, "c": 6.054, "beta": 108.37}, "sites": [["Cr", "2a", 0, 0, 0], ["Rh", "2a", 0, 0.3332, 0], ["Cl", "4c", 0.2236, 0.167, 0.2335], ["Cl", "4c", 0.2516, 0.9914, 0.7685], ["Cl", "4c", 0.2503, 0.3414, 0.7686]], "relaxed_in": "r²SCAN+U+rVV10 (U = 1 eV on Cr)", "starting_structure": "a calculated one from the Open Quantum Materials Database"}, "values": {"electron_mass_mₑ": 3.9, "electron_masses_by_direction_mₑ": {"at 5° from [101]": 2.0, "at 6° from [10−1]": 6.7, "along b": 7.9}, "electron_mass_within_layers_mₑ": 5.5, "electron_density_of_states_mass_mₑ": 5.8, "effective_density_of_conduction_states_at_300_K_per_cm3": 3.5e+20, "conduction_bottom_at": "near k = (0.16, 1, 0.36)", "distance_to_the_next_conduction_band_of_its_spin_eV": 0.03, "distance_to_the_conduction_bottom_of_the_other_spin_eV": 0.04, "hole_mass_mₑ": 3.4, "hole_masses_by_direction_mₑ": {"at 14° from [10−1]": 2.8, "along b": 3.5, "at 15° from [101]": 4.0}, "hole_mass_within_layers_mₑ": 3.5, "hole_density_of_states_mass_mₑ": 2.5, "effective_density_of_valence_states_at_300_K_per_cm3": 9.7e+19, "valence_top_at": "zone-boundary point k = (0, 1, 0)", "distance_to_the_next_valence_band_of_its_spin_eV": 0.15, "distance_to_the_valence_top_of_the_other_spin_eV": 0.05}, "ground_state": {"method": "r²SCAN+U+rVV10", "program": "dft", "energy_above_hull_meV_per_atom": 4, "magnetic_order": "ferromagnetic", "kind_of_order_is_decided_in_this_method": false}, "notes_on_the_results": {"notes": ["The remaining notes are on the crystal's structure and ground state.", "The magnetic order is undecided, since the lowest states are too close to rank with confidence."], "on_the_method": {"known_error": "We have no test on magnets or on bands as narrow as its electrons' and holes', whose masses depend strongly on the functional and the U, and whose real carriers often hop as small polarons."}}, "run_times": {"this_property": ["r²SCAN+U+rVV10 single point with band energies, 6 runs (8 atoms, 240 k-points, spin-polarised): from 11 s (bands at 1 k-point) to 54 s (bands at 320 k-points) on 16 vCPUs, summing to 3.3 min.", "BoltzTraP2, band interpolation and Boltzmann transport (8 atoms, 12 bands, 601 irreducible k-points): 13 s on 4 vCPUs (Intel Xeon).", "Together these used 53 vCPU-minutes."]}}